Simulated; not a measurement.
{"formula": "Eu(SO4)(OH)", "space_group": "P2_1/c", "property": "refractive index and optical absorption", "method": {"name": "r²SCAN by independent particles, moved to HSE06's gap, without excitons, local fields, phonons or spin–orbit coupling", "program": "dft", "known_error": "We have no test on magnets, and in our tests on 54 other crystals with direct gaps over 1.2 eV, it missed the refractive index measured below the gap by 3% on average."}, "notes": ["Spin–orbit coupling, which is left out, splits a partly filled f shell, and may change the gap and this spectrum markedly.", "The onsets share the error of HSE06's gap. We have no test on trivalent europium, whose empty 4f level may set the gap, and in our tests on three chalcogenides of divalent europium, whose gaps start from 4f levels, HSE06 was 1 to 1.5 eV narrower than the measured gap.", "Coordinates of k are in the reciprocal axes of the conventional cell.", "The remaining notes are on the crystal's structure and ground state.", "r²SCAN puts Eu's filled 4f levels too high, which narrows the gap of a compound of divalent Eu or closes it, and its volume can be 5% too small. It also binds trivalent Eu too weakly, by about 0.6 eV for each Eu atom beyond its usual error, in our test against measurement.", "Beside the open 4f shell of trivalent Ce, Eu or Yb, the gap in r²SCAN usually opens at the 4f levels, and was 4 to 8 times too narrow in our tests on five oxides.", "r²SCAN can choose the wrong magnetic order, or give one to a crystal that really has none."], "caution": "Some of these results are doubtful; see the notes after them.", "values": {"refractive_index_at_long_wavelengths": 1.8, "electronic_permittivity": 3.23, "refractive_index_at_589_nm": 1.87, "refractive_index_at_589_nm_by_polarisation": {"at 3° from c": 1.85, "nearly perpendicular to the bc plane": 1.88, "along b": 1.89}, "birefringence_at_long_wavelengths": 0.036, "birefringence_at_589_nm": 0.048, "abbe_number": 9.9, "onset_of_direct_absorption_at_1_per_μm_eV": 3.07, "onset_above_band_gap_eV": 0.09, "onset_of_direct_absorption_at_10_per_μm_eV": 3.09, "direct_absorption_at_589_nm_per_μm": 0, "efficiency_of_an_ideal_solar_cell_0.5_μm_thick_by_direct_absorption_percent": 3.6}, "structure": {"cell": {"a": 4.456, "b": 12.336, "c": 6.984, "beta": 111.12}, "sites": [["Eu", "4e", 0.1614, 0.063, 0.3015], ["H", "4e", 0.2064, 0.6533, -0.028], ["S", "4e", 0.4104, 0.1466, 0.892], ["O", "4e", 0.1969, 0.0692, 0.9506], ["O", "4e", 0.2377, 0.2493, 0.8268], ["O", "4e", 0.2287, 0.5829, 0.0379], ["O", "4e", 0.297, 0.6649, 0.4295], ["O", "4e", 0.4802, 0.0984, 0.7196]], "relaxed_in": "r²SCAN", "starting_structure": "a measured one from the Crystallography Open Database"}, "ground_state": {"method": "r²SCAN", "program": "dft", "energy_above_hull_meV_per_atom": 0, "magnetic_order": "ferromagnetic", "kind_of_order_is_decided_in_this_method": false}, "notes_on_the_results": {"notes": ["Every transition is moved up by 2.58 eV, which makes the least direct gap 3.07 eV, as in HSE06. The band gap in HSE06 is 2.99 eV, and without phonons nothing is absorbed between the two.", "The transition across r²SCAN's least direct gap, at the zone-boundary point k = (0, 0.5, 0), is forbidden or nearly so: its Kane energy 2|p|²/m is under 0.01 eV. No transition at that point up to 3.0 eV higher has a mean Kane energy of 1 eV. But absorption is strong just above that gap, so the transition across the least direct gap doesn't describe the edge.", "Up to 10 eV, the mean ε₂, smoothed, has peaks of 2.3 at 3.3 eV, 0.45 at 4.8 eV and 0.41 at 8.5 eV.", "Sunlight (AM1.5G) offers 1.9 mA/cm² above the band gap of 2.99 eV, of which a film 500 nm thick on a mirror, with no reflection at its front, absorbs 1.5 by direct transitions. With only the radiative loss of a perfect absorber with that gap, a film's efficiency would be 3.6%. That is as uncertain as the absorption near the edge.", "The shift exceeds the gap that it corrects, so the strength of the absorption near the edge is uncertain. Where that absorption is strong, the index is uncertain too, even at long wavelengths. In a magnet one shift for all transitions is crude, and those within an ion's own shell, which colour many such crystals, are missing. r²SCAN misplaces the f levels of Eu, so the transitions from or to them are unreliable.", "The remaining notes are on the crystal's structure and ground state.", "Its Eu has a moment of about 6 μB, which marks it as trivalent, or nearly so. The real trivalent ion has no moment in its ground state, since its orbital moment, which is left out here, cancels its spin. r²SCAN also puts its one empty majority-spin 4f level at or just above the Fermi level, which closes any real gap or makes it far too narrow.", "The magnetic order is undecided, since the lowest states are too close to rank with confidence."]}, "run_times": {"this_property": ["HSE06 single point with band energies (32 atoms, 20 k-points, bands at 9 k-points, spin-polarised): 2.3 min on 16 vCPUs (AMD EPYC).", "r²SCAN single point with independent-particle optics, 2 runs (32 atoms, 108 k-points, spin-polarised): 3.0 min (1 k-point for the optics, 84 empty bands) and 14 min (132 empty bands) on 16 vCPUs (AMD EPYC).", "Together these used 5.3 vCPU-hours."]}}